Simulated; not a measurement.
{"formula": "Cu3Mn2F12·12H2O", "space_group": "P-1", "property": "band gap and magnetic moments under pressure", "method": {"name": "r²SCAN+U (U = 1.7 eV on Mn), from cells of slightly less and more volume with the shape and atoms relaxed, at 0 K", "program": "dft", "known_error": "In our tests of r²SCAN on nine mostly stiff crystals without moments, the gap's dE/d ln V was on average 1.0 eV from the measured one and its dE/dP 7 meV per GPa, though a soft crystal's error per GPa can be many times that, and those tests say nothing of a magnet's slopes."}, "notes": ["The remaining notes are on the crystal's structure and ground state.", "r²SCAN+U can choose the wrong magnetic order, or give one to a crystal that really has none."], "caution": "Some of these results are doubtful; see the notes after them.", "structure": {"cell": {"a": 7.455, "b": 7.535, "c": 8.091, "alpha": 89.66, "beta": 88.44, "gamma": 86.76}, "sites": [["Cu", "1a", 0, 0, 0], ["Cu", "1e", 0.5, 0.5, 0], ["Cu", "1f", 0.5, 0, 0.5], ["Mn", "1d", 0.5, 0, 0], ["Mn", "1g", 0, 0.5, 0.5], ["O", "2i", 0.0341, 0.2321, 0.1033], ["O", "2i", 0.0749, 0.0995, 0.7856], ["O", "2i", 0.2481, 0.966, 0.4496], ["O", "2i", 0.2561, 0.5142, 0.9071], ["O", "2i", 0.425, 0.5964, 0.2144], ["O", "2i", 0.4815, 0.2431, 0.4144], ["H", "2i", 0.0168, 0.2153, 0.7585], ["H", "2i", 0.022, 0.2261, 0.2272], ["H", "2i", 0.1571, 0.2657, 0.0802], ["H", "2i", 0.2067, 0.1098, 0.7755], ["H", "2i", 0.1649, 0.0712, 0.4392], ["H", "2i", 0.1801, 0.8796, 0.5126], ["H", "2i", 0.1677, 0.6118, 0.9316], ["H", "2i", 0.2573, 0.499, 0.7868], ["H", "2i", 0.2957, 0.6013, 0.2433], ["H", "2i", 0.3968, 0.3269, 0.4724], ["H", "2i", 0.4506, 0.2452, 0.2968], ["H", "2i", 0.4687, 0.7168, 0.2278], ["F", "2i", 0.0039, 0.235, 0.4128], ["F", "2i", 0.0873, 0.582, 0.2941], ["F", "2i", 0.2305, 0.4553, 0.5755], ["F", "2i", 0.2834, 0.902, 0.0274], ["F", "2i", 0.4029, 0.2217, 0.1009], ["F", "2i", 0.4218, 0.1033, 0.7707]], "relaxed_in": "r²SCAN+U (U = 1.7 eV on Mn)", "starting_structure": "a measured one from the Crystallography Open Database"}, "values": {"gap_slope_with_pressure_meV_per_GPa": null, "gap_slope_with_log_volume_eV": null, "least_direct_gap_slope_with_log_volume_eV": null, "log_moment_slope_with_log_volume": null, "hydrostatic_bulk_modulus_GPa": null}, "ground_state": {"method": "r²SCAN+U", "program": "dft", "energy_above_hull_meV_per_atom": 0, "band_gap_eV": 1.42, "magnetic_order": "ferrimagnetic", "kind_of_order_is_decided_in_this_method": false}, "notes_on_the_results": {"notes": ["Under pressure the structure rearranges, with atoms moving by up to 0.15 Å, so the numbers that follow may be far off, and don't count as results. With 2% less and more volume (steps of 0.02 in ln V), and the shape and atoms relaxed, in the same magnetic order, the pressure changes by +0.69 and −0.67 GPa, which is a bulk modulus of 34.1 GPa. Each 1% of volume changes a by 0.14%, b by 0.42% and c by 0.45%, and the angles too. The r²SCAN+U gap changes by −48 meV when squeezed and by +33 meV when stretched. Those make no single slope. The squeezed side alone gives a dE/d ln V of 2.39 eV and the stretched side 1.64, and neither counts as a result. The least direct gap changes by −51 meV when squeezed and by +34 meV when stretched. Those make no single slope. The squeezed side alone gives a dE/d ln V of 2.54 eV and the stretched side 1.70, and neither counts as a result. The integral of the spin density's size, which is 0.22 μB per atom, changes by −0.04% when squeezed and by +0.03% when stretched, so d ln m/d ln V is 0.02. The net moment doesn't change.", "The remaining notes are on the crystal's structure and ground state.", "The magnetic order is undecided, since the lowest states are too close to rank with confidence.", "The gap depends on the order: in r²SCAN+U and on the same k-points, another state, with opposed spins and no net moment, has a gap that is 0.10 eV wider.", "The crystal has moments on Cu, which has no U, and in our tests on such compounds the gap in r²SCAN+U was typically a third of HSE06's."]}, "run_times": {"this_property": ["r²SCAN+U relaxation in a fixed cell, 11 runs (53 atoms, 90 k-points, spin-polarised): from 51 s (1 step) to 3.7 min (7 steps) on 16 vCPUs (AMD EPYC), summing to 28 min.", "r²SCAN+U single point with band energies, 3 runs (53 atoms, 90 k-points, bands at 50 k-points, spin-polarised): 49 to 73 s each on 16 vCPUs (AMD EPYC), summing to 3.0 min.", "Together these used 8.2 vCPU-hours."]}}